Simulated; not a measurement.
{"formula": "Tl2HI2", "space_group": "C2/m", "property": "refractive index and optical absorption", "method": {"name": "r²SCAN+rVV10 by independent particles, moved to HSE06's gap, without excitons, local fields, phonons or spin–orbit coupling", "program": "dft", "known_error": "In our tests on 54 crystals with direct gaps over 1.2 eV, it missed the refractive index measured below the gap by 3% on average, while Abbe numbers were about a quarter too high, and absorption near the edge was often only half the measured."}, "notes": ["If p, d or f levels of Tl and I form a band edge, spin–orbit coupling mixes them, which can brighten a weak or forbidden transition, though not one that parity forbids, and can shrink the spread between polarisations.", "The onsets share the error of HSE06's gap. In our tests on ten halides of Tl or Pb, HSE06 without spin–orbit coupling missed the measured gap by 0.3 eV on average, either way.", "In our tests on five halides of Tl or Pb, HSE06's gap with the coupling was 0.4 to 1.0 eV narrower than the measured one.", "Coordinates of k are in the reciprocal axes of the conventional cell.", "The remaining notes are on the crystal's structure and ground state.", "Without spin–orbit coupling, the gap in r²SCAN+rVV10 of a halide of Tl or Pb is typically about 10% too narrow.", "With spin–orbit coupling a gap in r²SCAN+rVV10 is usually too narrow, so it needn't be nearer the real one than the gap without."], "caution": "Some of these results are doubtful; see the notes after them.", "structure": {"cell": {"a": 10.64, "b": 7.825, "c": 8.169, "beta": 96.64}, "sites": [["Tl", "8j", 0.1009, 0.2365, 0.7313], ["H", "4g", 0, 0.4524, 0], ["I", "4i", 0.1813, 0, 0.0978], ["I", "4i", 0.3318, 0, 0.5968]], "relaxed_in": "r²SCAN+rVV10", "starting_structure": "a calculated one from the Alexandria database"}, "values": {"refractive_index_at_long_wavelengths": 2.41, "electronic_permittivity": 5.81, "refractive_index_at_589_nm": 2.63, "refractive_index_at_589_nm_by_polarisation": {"at 9° from c": 2.52, "along b": 2.65, "nearly perpendicular to the bc plane": 2.7}, "birefringence_at_long_wavelengths": 0.132, "birefringence_at_589_nm": 0.177, "abbe_number": null, "onset_of_direct_absorption_at_1_per_μm_eV": 2.69, "onset_above_band_gap_eV": 0.14, "onset_of_direct_absorption_at_10_per_μm_eV": 3.14, "direct_absorption_at_589_nm_per_μm": 0, "efficiency_of_an_ideal_solar_cell_0.5_μm_thick_by_direct_absorption_percent": 8.7}, "ground_state": {"method": "r²SCAN+rVV10", "program": "dft", "energy_above_hull_meV_per_atom": 67, "magnetic_order": "none"}, "notes_on_the_results": {"notes": ["Every transition is moved up by 0.32 eV, which makes the least direct gap 2.58 eV, as in HSE06. The band gap in HSE06 is 2.56 eV, and without phonons nothing is absorbed between the two.", "The transition across r²SCAN+rVV10's least direct gap, at the zone-boundary point k = (1, 0, 0), is weak: its Kane energy 2|p|²/m is 0.18 eV, as a mean over polarisations. The first transition at that point whose mean Kane energy is 1 eV or more lies 0.19 eV higher.", "Some polarisation reaches 1 per μm at 2.63 eV, and at 2.97 eV all of them do, a spread of 0.34 eV. The first polarisation lies at 17° from a and the last at 41° from c, 73° apart.", "Up to 10 eV, the mean ε₂, smoothed by 0.1 eV, has peaks of 11 at 4.6 eV and 3.2 at 8.4 eV.", "The mean index rises by 0.2307 from 656 to 486 nm, for an Abbe number of 7.1, which doesn't count, since the crystal absorbs at or near those wavelengths.", "Sunlight (AM1.5G) offers 5.5 mA/cm² above the band gap of 2.56 eV, of which a film 500 nm thick on a mirror, with no reflection at its front, absorbs 4.2. With only the radiative loss of a perfect absorber with that gap, a film's efficiency would be 8.7%.", "Spin–orbit coupling, which is left out, narrows the least direct gap by 0.36 eV, and may move the onsets by as much. A solar cell's efficiency could be far from this one."]}, "run_times": {"this_property": ["HSE06 single point with band energies (10 atoms, 30 k-points, bands at 5 k-points): 34 s on 16 vCPUs (Intel Xeon).", "r²SCAN+rVV10 single point with independent-particle optics (10 atoms, 60 k-points, 120 bands, k·p interpolation between the k-points): 95 s on 4 vCPUs (Intel Xeon).", "r²SCAN+rVV10 single point with independent-particle optics (10 atoms, 60 k-points, 1 k-point for the optics, 21 empty bands): 42 s on 4 vCPUs (Intel Xeon).", "Together these used 18 vCPU-minutes."]}}